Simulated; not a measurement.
{"formula": "CaPtCuSi2", "space_group": "I-4m2", "property": "orbital make-up of the electronic states", "method": {"name": "r²SCAN, with Löwdin's projections of the states", "program": "our DFT code", "known_error": "In our tests on 61 crystals, our DFT code and VASP agreed within 0.05 eV on a centre and 1 point on a share nine times in ten, but another choice of orbitals often changes a share by 10 to 60% of itself, and typically moves a centre by 0.1 eV, or by 0.3 for an early metal's d and 0.7 for a metal's p."}, "notes": ["Our DFT code projects the states on free atoms' orbitals, made orthogonal by Löwdin's method, and our own script averages over energy, so counts and shares are approximate.", "A shell's centre is the mean energy of the middle 80% of its filled states, over all its element's atoms, and its marks are the means around their 10% and 90% points. Its count includes its share of the bonds, so a formally empty shell has one too.", "Energies are from the Fermi level, and states are counted down to −12 eV, or −17 for Si 3p. A shell may have gaps between its marks, so its centre is a mean and needn't be a level. Weight in a distant band can pull a mark far out, and the centre too.", "Densities of states are of both spins, and are converged to about 5%, except beside narrow peaks and in dips. Those at the Fermi level are averaged over about 0.1 eV, so beside a steep edge they take in its tail.", "The rest of the states lies in shells that aren't named, such as most elements' outer s, or in no orbital, as between the atoms. Most metals' empty p shells aren't projected on, so their neighbours' counts and shares take in part of that weight.", "The empty d shell of Ca is projected on for the shares, and not for the counts.", "The d shell of Ca is wide enough to take in part of the neighbours' states, so its weight at the Fermi level can be too high.", "These states are calculated without spin–orbit coupling, which would split Pt 5d."], "structure": {"cell": {"a": 4.116, "c": 9.878}, "sites": [["Ca", "2a", 0, 0, 0], ["Pt", "2c", 0, 0.5, 0.25], ["Cu", "2d", 0, 0.5, 0.75], ["Si", "4e", 0, 0, 0.379]], "relaxed_in": "r²SCAN", "starting_structure": "a calculated one from the Alexandria database"}, "values": {"filled_shells": {"Pt 5d": {"electrons_per_atom": 9.1, "centre_eV": -4.25, "lower_mark_eV": -6.1, "upper_mark_eV": -1.9}, "Cu 3d": {"electrons_per_atom": 9.7, "centre_eV": -3.56, "lower_mark_eV": -4.7, "upper_mark_eV": -2.5}, "Si 3p": {"electrons_per_atom": 3.3, "centre_eV": -3.66, "lower_mark_eV": -6.9, "upper_mark_eV": -0.6}}, "states_at_the_fermi_level_per_eV_per_atom": 0.42, "mean_states_per_eV_per_atom_in_ranges_from_the_fermi_level": {"−1.5 to 0 eV": 0.47, "−0.3 to 0 eV": 0.44, "0 to 0.3 eV": 0.4, "0 to 1.5 eV": 0.29}, "shares_at_the_fermi_level_percent": {"Si 3p": 41, "Pt 5d": 18, "Ca 3d": 18, "Cu 3d": 8, "the rest": 16}, "states_at_the_fermi_level_per_eV_per_atom_of_its_element": {"Ca 3d": 0.37, "Pt 5d": 0.38, "Cu 3d": 0.16, "Si 3p": 0.43}}, "ground_state": {"method": "r²SCAN", "program": "our DFT code", "energy_above_hull_meV_per_atom": 13, "magnetic_order": "none"}, "notes_on_the_results": {"notes": ["Within 1.5 eV of the Fermi level the density of states, per eV and atom and averaged over about 0.1 eV, is highest (0.60) at −1.45 eV. It stays above half of that from −1.98 to +0.47 eV, which reaches beyond those 1.5 eV. Within 1.5 eV of the Fermi level it is lowest (0.19) at the upper end of that range."]}, "run_times": {"this_property": ["Our DFT code, r²SCAN single point with density of states, 2 runs (5 atoms, 9×9×9 k-mesh, 17×17×17 k-mesh for the density of states): 50 to 52 s each on 4 vCPUs (AMD EPYC).", "Of these, the runs added for the analysis of the shells (methods run: r²SCAN) used 3.3 vCPU-minutes.", "Of these, the runs added for the analysis of the Fermi level (methods run: r²SCAN) used 3.5 vCPU-minutes.", "A calculation may also rest on runs that weren't added for it."]}}